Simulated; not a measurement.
{"formula": "Rb2TcBrCl5", "space_group": "I4mm", "property": "magnetic ordering temperature, exchange couplings and magnons", "method": {"name": "r²SCAN+rVV10 fit to collinear orders' energies, with a classical Monte Carlo", "program": "The DFT code and UppASD 6.0.2", "known_error": "On insulators in our tests, it came within a quarter of the measured ordering temperature for 8 of 17, and was mostly too high."}, "notes": ["The couplings are from the energies of collinear orders, with the relaxed crystal held. 10 runs were made, in cells of up to 36 atoms. The k-meshes have 12 to 36 points.", "The magnons are from linear spin-wave theory without anisotropy.", "The Curie–Weiss temperature is much rougher than an ordering temperature, and can have the wrong sign where couplings compete.", "A coupling's neighbours are the number of such pairs that an atom of its first site has, on average.", "With the same couplings, quantum spins S would have mean-field and Curie–Weiss temperatures (S + 1)/S times as large as these classical ones.", "The remaining notes are on the crystal's structure and ground state.", "Without a U, the gap in r²SCAN+rVV10 of a compound with moments on an open d shell can be several times too narrow.", "r²SCAN+rVV10 can choose the wrong magnetic order, or give one to a crystal that really has none."], "caution": "Some of these results are doubtful; see the notes after them.", "values": {"neel_temperature_K": 17, "mean_field_temperature_K": 27, "curie_weiss_temperature_K": -59, "model_keeps_the_order": true, "magnon_bandwidth_meV": 7.4, "fastest_magnon_speed_km_per_s": 5.6, "slowest_magnon_speed_km_per_s": 2.0, "mean_spins_with_what_they_induce_μB": {"Tc": 3.0}, "chief_couplings": [{"pair": "Tc–Tc", "distance_Å": 7.05, "neighbours": 8, "spins": "opposed", "J_meV": -1.39}, {"pair": "Tc–Tc", "distance_Å": 7.05, "neighbours": 4, "spins": "parallel", "J_meV": -1.03}]}, "structure": {"cell": {"a": 7.058, "c": 9.954}, "sites": [["Rb", "4b", 0, 0.5, 0], ["Tc", "2a", 0, 0, 0.2509], ["Br", "2a", 0, 0, -0.0012], ["Cl", "2a", 0, 0, 0.4889], ["Cl", "8c", 0.2367, 0.2367, 0.2496]], "relaxed_in": "r²SCAN+rVV10", "starting_structure": "a calculated one from the Alexandria database"}, "ground_state": {"method": "r²SCAN+rVV10", "program": "dft", "energy_above_hull_meV_per_atom": 4, "magnetic_order": "antiferromagnetic"}, "notes_on_the_results": {"notes": ["They are fitted to E = −Σ J e·e over pairs of unit vectors, so a positive J favours parallel spins. There are 2 couplings, out to 7.1 Å, which take in those of longer bonds. The fit misses the energies by 0.02 meV per spin, where those energies span 11 meV per spin.", "All of one atom's couplings add up to: Tc +7.01 meV. In such a sum each counts as positive where it favours this order. In the model, parallel spins lie 11 meV per spin above this order, with the structure held.", "In the model this order is stable against every small turn, so no spiral, canting or other order lies lower.", "Couplings that oppose this order cancel 37% of those that favour it. The Monte Carlo's figure is sensitive to errors in that share."]}, "run_times": {"this_property": ["r²SCAN+rVV10 single point, 2 runs (18 atoms, 36 k-points, spin-polarised): 46 to 51 s each on 4 vCPUs (Intel Xeon).", "r²SCAN+rVV10 single point, 8 runs (spin-polarised): from 12 s (18 atoms, 32 k-points) to 40 s (36 atoms, 12 k-points) on 16 vCPUs (Intel Xeon), summing to 2.8 min.", "UppASD, classical Heisenberg Monte Carlo temperature scan with the model's ground state and spin waves (2 spins and 12 couplings per cell, supercells of some thousands of spins): 21 s on 16 vCPUs (AMD EPYC).", "Together these used 57 vCPU-minutes."]}}